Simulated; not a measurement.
{"formula": "Ca8Zn2In", "space_group": "Imm2", "property": "magnetic ground state among collinear orders", "method": {"name": "r²SCAN", "program": "dft", "known_error": "On metals with no moment on V to Ni or in an f shell in our tests, it told rightly whether a magnet has a net moment or is an antiferromagnet in 4 of 7, gave moments to 7 of 18 that have no magnetic order, and made weak magnets' moments several times too large. Its competing phases and elements may have used any of our builds. Put on one zero, their energies agreed within 0.13 meV per atom in nine of ten, but about one magnetic run in fifty ended in another state."}, "notes": ["The moments are spins alone, and a site's is that within a sphere whose radius is about 0.4 of its atom's shortest bond.", "A label such as Ca3 counts that element's sites, in the structure's order."], "caution": "Some of these results are doubtful; see the notes after them.", "structure": {"cell": {"a": 5.441, "b": 17.624, "c": 7.434}, "sites": [["Ca", "2a", 0, 0, 0], ["Ca", "2b", 0, 0.5, 0.2013], ["Ca", "4d", 0, 0.1586, 0.6289], ["Ca", "4d", 0, 0.2111, 0.0944], ["Ca", "4d", 0, 0.3975, 0.7796], ["Zn", "4d", 0, 0.3379, 0.3864], ["In", "2a", 0, 0, 0.4236]], "relaxed_in": "r²SCAN", "starting_structure": "a calculated one from the Alexandria database"}, "values": {"magnetic_order": "ferromagnetic", "kind_of_order_is_decided_in_this_method": false, "net_moment_μB_per_formula_unit": 1.0, "magnetisation_T": 0.033, "site_moments_μB": {"Ca3": 0.03, "Ca4": 0.04, "Zn": 0.14, "In": 0.04}, "spin_polarisation_at_fermi_level_percent": -63, "list_of_orders": [{"order": "parallel spins", "energy_meV_per_magnetic_atom": 0}, {"order": "no moments", "energy_meV_per_magnetic_atom": 14.9}]}, "ground_state": {"method": "r²SCAN", "program": "dft", "energy_above_hull_meV_per_atom": 31}, "notes_on_the_results": {"notes": ["A rougher run with slight opposed spins ended close enough in energy to parallel spins that those may not be the lowest, so the kind of order isn't decided.", "By their coarse meshes of k-points, the list's energies can be several meV off.", "The polarisation is averaged over about 0.1 eV, and is negative since it favours the minority spin.", "DFT often gives a metal weak moments that the real one lacks, so this one's may not be real.", "This is the lowest state found from seven collinear starts. The list's distances and energies, per Zn, are from rougher runs with fewer k-points, on the structure relaxed from parallel spins. With the full k-points, and relaxed only where that promised a gain, the best other state lies 16.2 meV per Zn higher. Most of the moment lies outside the spheres of the atoms that count as magnetic, so these energies aren't couplings between those atoms' spins. One rougher run, whose opposed spins are slight within the atomic spheres, ended 6.9 meV per Zn above parallel spins, and isn't counted among the other states. So parallel spins may lead by less or not at all."]}}